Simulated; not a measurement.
{"step": "N2H4* → NH2NH* + H*", "covered_by": "CO*, 8 in the cell, or 7.1 a nm²", "face": "Mo(110)", "about": "Part of a network of reactions for the thermal atomic layer deposition of Mo on itself. The slab was cut from the crystal at rev-vdW-DF2's lattice (a = 3.149 Å), and is 6.7 Å thick, with its lowest 50% of atoms held. In rev-vdW-DF2's tests of this slab with Cl, CO and an adatom, a finer k-mesh than the energies' moved an energy of adsorption by up to 0.03 eV (1.5%), a wider cell (where the site was the same) by 0.02 eV (0.8%), and more held layers by 0.02 eV (0.9%), where the percentages are of those energies' mean size. ", "method": "Plane-wave PAW DFT in our DFT code. rev-vdW-DF2 made the structures and vibrations, from starts that learned potentials proposed, and r²SCAN+rVV10, optB88-vdW and RPBE are single points on those structures. optB88-vdW is close kin to rev-vdW-DF2, so their agreement shows little. RPBE has no dispersion, so it binds large fragments too weakly, to the slab and to each other. A star marks what is adsorbed. Energies are electronic, with no zero-point energy unless they say so. PET-MAD ran with D3 dispersion. The slab is Mo64, with its lowest 32 atoms held, in a cell of 1.12 nm² by 22.5 Å, with a dipole correction. Its k-mesh is 2×2 shifted for structures and 3×3 for energies, which are extrapolated from a Gaussian smearing of 0.2 eV. Each energy had a search for lower electronic states. rev-vdW-DF2's also tested for a magnet, and the other methods have spin only where it found one. In a bond or a structure the slab's atoms are marked (s) and the layer's (l), and z is from the slab's highest atom under the layer alone. Atoms count as bonded within 1.22 times the sum of their covalent radii plus 0.1 Å, and hollows of different stacking aren't told apart. Wavenumbers are with the slab held still, so by the reduced mass the stretch of a bond to one of its atoms is too low, by up to about half where that atom is much the lighter. The layer is held still too, so the stretch of a heavy atom's bond to one of its light atoms can be several times too low. The layer's copies are spectators, and whatever the equation names is added to them. Every structure has that same count, which stay whole on the slab but are arranged anew, and its energy is taken against the layer alone, as its own search arranged it, which needn't be the lowest way. What is added can squeeze the spectators into the rest of a small cell, which can cost more than on a wide face at this coverage. Only a metal atom that is added, bare or in a complex, may bond to spectators, and not if one of its ligands is their like. Any other bond to one counts as another species, and so as another step. Whether such a layer would form, or last at a process's temperature, isn't tested here. Each reactant and product is at its lowest found, in a cell of its own with the whole layer.", "the_layer_alone_in_rev-vdW-DF2": {"copies_by_their_bonds": {"C to 3 Mo": 8}}, "search": "The learned potential PET-MAD began 18 scans and 40 guesses with the bonds half made, tried tops in 112 further arrangements of the spectators, and refined the lowest. DFT tried 3 of its lowest paths, and a lower one may exist. Moves between sites, of the spectators too, are taken to be faster than the step.", "known_errors": ["Against 15 barriers of small molecules on Ru, Rh, Ir and NiAl, derived from measurements (three are those of functionals that match molecular beams, one of them RPBE), the mean absolute error was 0.41 eV (46% of the mean size) in rev-vdW-DF2, 0.50 (55%) in r²SCAN+rVV10, 0.35 (39%) in optB88-vdW and 0.16 (18%) in RPBE. On average rev-vdW-DF2 put the 7 from the gas 0.56 eV (77%) too low, the 5 splittings on the surface 0.29 eV (31%) too low and the 3 recombinations 0.28 eV (22%) too high. In rev-vdW-DF2, 29 differences between them of over 0.2 eV (0.87 on average) were 58% off, and 86% had the right sign. So rev-vdW-DF2 missed our pass mark (0.2 eV and 25%, with differences under 50% off and 85% right in sign). RPBE met it. Trends between faces are barely tested. No measured case had a halogen, a precursor or a large ligand, or was on Mo or a silicide.", "That check is of clean faces. Among spectators only two values were checked, water's binding among O on Ru and CO's barrier to burning among O on Rh (with 0.44 of a layer, against the measured 0.5), and the mean absolute error was 0.18 eV (20% of the mean size) in rev-vdW-DF2, 0.33 (37%) in r²SCAN+rVV10, 0.18 (21%) in optB88-vdW and 0.27 (30%) in RPBE. These are too few for a pass.", "A lower arrangement may exist. A fragment that is no step's reactant has seldom had such a start.", "Of 161 random states and tops on covered faces, a search twice as long from another seed found one lower by over 0.1 eV for 29 (18%), by 1.12 eV at most, and only a higher one for 25. It found one for 1 of the 2 that had none.", "In 14 random cases with no spin in the narrower cells, VASP's r²SCAN+rVV10 gave the saddles' heights over their two ends within 0.008 eV of this program's on average (1.0% of their mean size), and 0.04 eV at worst."], "outcome": "The top is a saddle that was converged on DFT's forces, with a negative curvature along its mode. DFT relaxations from its two sides gave the structures before and after it. Those could stop at 0.05 eV/Å, so either may be a shelf and no true minimum.", "top_above_the_reactants_eV": {"covered": {"rev-vdW-DF2": 1.05, "r²SCAN+rVV10": 1.21, "optB88-vdW": 1.03, "RPBE": 0.84, "range": "0.37 eV, 36% of their mean size (0.18 eV without RPBE)"}, "clean": {"rev-vdW-DF2": 0.58, "r²SCAN+rVV10": 0.59, "optB88-vdW": 0.63, "RPBE": 0.69}}, "top_above_the_free_molecule_eV": {"covered": {"rev-vdW-DF2": -1.25, "r²SCAN+rVV10": -1.35, "optB88-vdW": -1.31, "RPBE": -0.27, "range": "1.08 eV, 103% of their mean size (0.10 eV without RPBE)", "signs": "agree"}, "clean": {"rev-vdW-DF2": -1.15, "r²SCAN+rVV10": -1.29, "optB88-vdW": -1.09, "RPBE": -0.22}}, "top_above_the_products_eV": {"covered": {"rev-vdW-DF2": 1.8, "r²SCAN+rVV10": 1.94, "optB88-vdW": 1.79, "RPBE": 1.56, "range": "0.38 eV, 21% of their mean size (0.15 eV without RPBE)"}, "clean": {"rev-vdW-DF2": 1.83, "r²SCAN+rVV10": 1.93, "optB88-vdW": 1.87, "RPBE": 1.81}}, "reaction_energy_eV": {"covered": {"rev-vdW-DF2": -0.75, "r²SCAN+rVV10": -0.74, "optB88-vdW": -0.76, "RPBE": -0.73, "range": "0.03 eV, 4% of their mean size (0.02 eV without RPBE)", "signs": "agree"}, "clean": {"rev-vdW-DF2": -1.25, "r²SCAN+rVV10": -1.34, "optB88-vdW": -1.24, "RPBE": -1.12}}, "rise_of_the_top_from_the_clean_face_eV": {"rev-vdW-DF2": -0.09, "r²SCAN+rVV10": -0.06, "optB88-vdW": -0.22, "RPBE": -0.05, "range": "0.17 eV, 162% of their mean size (0.16 eV without RPBE)", "signs": "agree"}, "rates": {"about": "By transition-state theory, at kT/h over the highest in free energy of the top and the two sides, with no tunnelling, diffusion or count of equivalent paths. Where two fragments meet, a constant is per site, and is to be multiplied by both coverages. The adsorbate's atoms vibrate harmonically on a rigid slab, with imaginary modes and those under 50 cm⁻¹ raised to that, which understates the entropy of what is loosely bound. They leave out the layer's own vibrations and the entropy of its arrangements.", "°C": [200, 300, 400], "forward": {"rev-vdW-DF2_zero_point_change_to_the_top_eV": -0.24, "rev-vdW-DF2_prefactor_over_the_top_at_300_°C_per_s": "9.6e+12", "log10_rate_constant_per_s": {"rev-vdW-DF2": [4.3, 5.9, 7.0], "r²SCAN+rVV10": [2.6, 4.5, 5.8], "optB88-vdW": [4.4, 6.0, 7.1], "RPBE": [6.5, 7.7, 8.6], "range": [3.9, 3.2, 2.8], "range_without_RPBE": [1.8, 1.5, 1.3]}}, "backward": {"rev-vdW-DF2_zero_point_change_to_the_top_eV": -0.1, "rev-vdW-DF2_prefactor_over_the_top_at_300_°C_per_s": "3.7e+13", "log10_rate_constant_per_s": {"rev-vdW-DF2": [-4.7, -1.4, 0.9], "r²SCAN+rVV10": [-6.2, -2.7, -0.2], "optB88-vdW": [-4.6, -1.3, 1.0], "RPBE": [-2.1, 0.7, 2.7], "range": [4.1, 3.4, 2.9], "range_without_RPBE": [1.6, 1.4, 1.2]}}, "from_the_gas": {"about": "Of an ideal gas that is trapped at every collision, and then either leaves or takes this step, on 15 sites a nm². It assumes a free way to where the path begins, which may be a ready hole in the layer, so the real chance may be orders of magnitude lower.", "collisions_per_site_and_s_at_10_Pa": [14000.0, 13000.0, 12000.0], "log10_chance_per_collision_if_the_way_in_is_free": {"rev-vdW-DF2": [0.0, 0.0, 0.0], "r²SCAN+rVV10": [0.0, 0.0, 0.0], "optB88-vdW": [0.0, 0.0, 0.0], "RPBE": [-0.5, -1.0, -1.4], "range": [0.5, 1.0, 1.4], "range_without_RPBE": [0.0, 0.0, 0.0]}}}, "in_rev-vdW-DF2": {"apart": {"N2H4*": "N to 1 Mo (×2)", "H*": "H to 3 Mo", "NH2NH*": "N to 2 Mo; N to 1 Mo"}, "along_the_path": {"before": {"eV_against_the_top_on_the_structures_mesh": -1.0, "parting_N4–H6_Å": 1.03, "bonded": "N to 1 Mo (×2)"}, "top": {"eV_against_the_top_on_the_structures_mesh": 0.0, "parting_N4–H6_Å": 1.46, "bonded": "N to 1 Mo (×2); H to 1 Mo"}, "after": {"eV_against_the_top_on_the_structures_mesh": -1.67, "parting_N4–H6_Å": 2.83, "bonded": "N to 1 Mo; N to 2 Mo; H to 3 Mo"}}, "at_the_top": {"bonds_to_the_slab_Å": {"N1–Mo(s)": [2.29], "N4–Mo(s)": [2.11], "H6–Mo(s)": [2.0]}, "own_bonds_Å": {"N1–H2": 1.03, "N1–H3": 1.03, "N1–N4": 1.42, "N4–H5": 1.03}, "bader_charge_e": -0.22, "bader_charges_e": {"N1": -0.72, "H2": 0.41, "H3": 0.4, "N4": -0.73, "H5": 0.41, "H6": 0.01}, "work_function_eV": {"the_layer_alone": 6.35, "with_it": 5.62}, "wavenumbers_cm-1": "1319i 168 202 222 359 456 481 574 723 993 1110 1200 1236 1332 1554 3272 3332 3347", "to_the_nearest_spectators_Å": ["H6–C(l) 2.49", "H6–C(l) 2.62", "N1–C(l) 3.00"], "structure_Å": "N1 0.00 0.00 2.10; H2 0.93 0.02 2.55; H3 -0.62 -0.58 2.68; N4 -0.50 1.33 1.95; H5 -0.50 1.88 2.81; H6 -1.81 1.12 1.34; Mo(s) 0.31 -0.68 -0.06; Mo(s) -0.64 1.92 -0.07; C(l) -3.04 -0.99 1.82; C(l) -3.98 2.54 1.70; C(l) 2.22 -1.89 1.40"}}, "doubts": ["The barrier to getting through the layer from the gas has no estimate here, and may be what limits this step."], "run_times": ["a search for a fragment's layers with the learned potential PET-MAD (104 atoms): 2,762 s on 16 vCPUs (AMD EPYC).", "anneals by molecular dynamics, and relaxations with a learned potential, and not DFT (80 atoms): 121 s on one shared H100.", "relaxations with a learned potential, and not DFT (80 atoms): 1 s on one shared H100.", "rev-vdW-DF2 relaxation of a slab in our DFT code, 4 runs (80 atoms): 62 to 118 s each on 16 vCPUs (AMD EPYC).", "rev-vdW-DF2 single point on a slab in our DFT code, with a search for lower electronic states, 3 runs (80 to 86 atoms): 67 to 875 s each on 16 vCPUs (AMD EPYC, Intel Xeon).", "a search for a fragment's poses with the learned potential PET-MAD (70 atoms): 176 s on 16 vCPUs (AMD EPYC).", "a search for a step's saddles with the learned potential PET-MAD, 2 runs (70 to 86 atoms): 1,137 to 2,177 s each on 16 vCPUs (AMD EPYC, Intel Xeon).", "a search for a fragment's poses among spectators with the learned potential PET-MAD (86 atoms): 462 s on 16 vCPUs (AMD EPYC).", "rev-vdW-DF2 search for a saddle and its ends in our DFT code, with the learned potential PET-MAD choosing the steps (86 atoms): 2,999 s on 16 vCPUs (Intel Xeon).", "r²SCAN+rVV10 single point on a slab in our DFT code, with a search for lower electronic states, 2 runs (80 to 86 atoms): 118 to 306 s each on 16 vCPUs (AMD EPYC, Intel Xeon).", "optB88-vdW single point on a slab in our DFT code, with a search for lower electronic states, 2 runs (80 to 86 atoms): 43 to 102 s each on 16 vCPUs (AMD EPYC, Intel Xeon).", "RPBE single point on a slab in our DFT code, with a search for lower electronic states, 2 runs (80 to 86 atoms): 37 to 130 s each on 16 vCPUs (AMD EPYC, Intel Xeon).", "rev-vdW-DF2 force constants of an adsorbate by finite differences in our DFT code (86 atoms): 2,007 s on 16 vCPUs (Intel Xeon)."]}